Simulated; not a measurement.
{"formula": "NaTl2AlF6", "space_group": "R-3m", "property": "effective masses", "method": {"name": "r²SCAN without spin–orbit coupling or phonons, as the bare bands' conductivity masses, averaged over each edge's carriers at 300 K", "program": "The DFT code and BoltzTraP2 26.3.1", "known_error": "Without spin–orbit coupling, masses in compounds of Tl, Pb, Bi, Po or At can be far off, and in our tests on two lead chalcogenides were about four times the measured ones or more."}, "notes": ["A carrier's mass is the harmonic mean over directions.", "The distance to the next band is the least at one k-point, among the states within 0.1 eV of the edge.", "Spin–orbit coupling on its heavy atoms can change the masses markedly.", "Coordinates of k are in the reciprocal axes of the conventional cell.", "The remaining notes are on the crystal's structure and ground state.", "Without spin–orbit coupling, the gap in r²SCAN of a halide of Tl or Pb is typically about 10% too narrow.", "With spin–orbit coupling a gap in r²SCAN is usually too narrow, so it needn't be nearer the real one than the gap without."], "caution": "Some of these results are doubtful; see the notes after them.", "values": {"electron_mass_mₑ": 1.2, "electron_masses_by_direction_mₑ": {"in the ab plane": 0.97, "along c": 2.5}, "electron_density_of_states_mass_mₑ": 2.6, "effective_density_of_conduction_states_at_300_K_per_cm3": 1.1e+20, "conduction_bottom_at": "zone-boundary point k = (0.5, 0, 0.5)", "distance_to_the_next_conduction_band_eV": 0.34, "hole_mass_mₑ": 2.1, "hole_masses_by_direction_mₑ": {"in the ab plane": 1.5, "along c": 6.2}, "hole_density_of_states_mass_mₑ": 7.7, "effective_density_of_valence_states_at_300_K_per_cm3": 5.4e+20, "valence_top_at": "zone-boundary point k = (0, 0.5, 1)", "distance_to_the_next_valence_band_eV": 0.01}, "structure": {"cell": {"a": 5.933, "c": 29.359}, "sites": [["Na", "6c", 0, 0, 0.0975], ["Tl", "6c", 0, 0, 0.2193], ["Tl", "6c", 0, 0, 0.3713], ["Al", "3a", 0, 0, 0], ["Al", "3b", 0, 0, 0.5], ["F", "18h", 0.1446, 0.8554, 0.5355], ["F", "18h", 0.1432, 0.8568, 0.9636]], "relaxed_in": "r²SCAN", "starting_structure": "a calculated one from the Open Quantum Materials Database"}, "ground_state": {"method": "r²SCAN", "program": "dft", "energy_above_hull_meV_per_atom": 20, "magnetic_order": "none"}, "notes_on_the_results": {"notes": ["HSE06 puts the valence top near k = (0.2, 0.4, 1), so the holes' masses may differ from these.", "The remaining notes are on the crystal's structure and ground state.", "The crystal lies 20 meV per atom above another structure of this formula, one from Alexandria in space group Fm-3m."]}, "run_times": {"this_property": ["r²SCAN single point with band energies, 2 runs (20 atoms, 32 k-points): 7 s (bands at 1 k-point) and 18 s (bands at 28 k-points) on 4 vCPUs (Intel Xeon).", "r²SCAN single point with band energies, 4 runs (20 atoms, 32 k-points): from 13 s (bands at 129 k-points) to 31 s (bands at 320 k-points) on 16 vCPUs (Intel Xeon), summing to 79 s.", "BoltzTraP2, band interpolation and Boltzmann transport (20 atoms, 6 bands, 380 irreducible k-points): 4 s on 4 vCPUs (AMD EPYC).", "Together these used 23 vCPU-minutes."]}}